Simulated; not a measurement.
{"formula": "Hf2TiNi2Pt2As4", "space_group": "Pm", "property": "relaxed structure and formation energy", "method": {"name": "r²SCAN", "program": "our DFT code", "known_error": "On compounds other than oxides and halides in our tests, it missed measured formation enthalpies by 0.06 eV per atom and volumes by 1.6% on average. Its competing phases and elements may have used any of our builds. Put on one zero, their energies agreed within 0.13 meV per atom in nine of ten, but about one magnetic run in fifty ended in another state."}, "notes": ["A learned potential took the relaxation's first steps, and DFT finished it. No distortion of lower symmetry was looked for, except any that an order of spins or orbitals brings, so the crystal may be unstable against one.", "The values with spin–orbit coupling rest on a further run, with no atom moved. All the others leave it out. In our tests on six compounds, our DFT code and VASP differed by 0.01 eV per atom on average in the coupling's effect on the formation energy.", "The hull is built from a list of measured and predicted phases of these elements, in the same method. Most of those were relaxed by a learned potential and then loosely by DFT, which in a few left the potential's cell as it was.", "In our tests the cohesive energies of 22 transition metals missed by 0.4 eV per atom on average, and a compound carries its elements' errors in proportion.", "The states at the Fermi level are averaged over about 0.1 eV.", "A label such as Hf1 counts that element's sites, in the structure's order.", "Our list of phases has no other structure of this formula, so none was compared."], "structure": {"cell": {"a": 6.411, "b": 3.828, "c": 7.388, "beta": 90.36}, "sites": [["Hf", "1a", 0, 0, 0], ["Hf", "1b", 0.0741, 0.5, 0.3773], ["Ti", "1a", 0.5151, 0, 0.8782], ["Ni", "1a", 0.9087, 0, 0.6368], ["Ni", "1b", 0.1473, 0.5, 0.7402], ["Pt", "1a", 0.3713, 0, 0.2704], ["Pt", "1b", 0.7134, 0.5, 0.124], ["As", "1a", 0.2918, 0, 0.597], ["As", "1a", 0.7632, 0, 0.3443], ["As", "1b", 0.2983, 0.5, 0.0353], ["As", "1b", 0.7721, 0.5, 0.7763]], "relaxed_in": "r²SCAN", "before_relaxation": {"source": "a calculated one from the Open Quantum Materials Database", "space_group": "Pm", "cell": {"a": 6.42, "b": 3.854, "c": 7.448, "beta": 90.08}, "sites": [["Hf", "1a", 0, 0, 0], ["Hf", "1b", 0.0758, 0.5, 0.3758], ["Ti", "1a", 0.5147, 0, 0.8785], ["Ni", "1a", 0.9094, 0, 0.6362], ["Ni", "1b", 0.1503, 0.5, 0.7393], ["Pt", "1a", 0.3736, 0, 0.268], ["Pt", "1b", 0.7122, 0.5, 0.1248], ["As", "1a", 0.2964, 0, 0.5957], ["As", "1a", 0.7651, 0, 0.3442], ["As", "1b", 0.2977, 0.5, 0.0352], ["As", "1b", 0.771, 0.5, 0.7767]]}}, "values": {"formation_energy_eV_per_atom": -0.816, "energy_above_hull_meV_per_atom": 72, "cohesive_energy_eV_per_atom": 5.32, "band_gap_eV": 0.0, "states_at_fermi_level_per_eV_per_atom": 0.25, "unenhanced_sommerfeld_coefficient_mJ_per_K2_per_mol_of_atoms": 0.59, "density_g_per_cm3": 11.1, "volume_Å3_per_atom": 16.48, "magnetic_order": "none", "formation_energy_with_spin_orbit_eV_per_atom": -0.804, "band_gap_with_spin_orbit_eV": 0.0, "states_at_fermi_level_with_spin_orbit_per_eV_per_atom": 0.25, "dimensions_of_bonding": 3, "is_polar": true, "nearest_neighbours_Å": {"Ni–As": 2.35, "Pt–As": 2.47, "Ti–As": 2.52, "Hf–As": 2.72, "Hf–Ni": 2.72}, "neighbours": {"Hf1": "5 As (2 at 2.72, 2 at 2.92 and 1 at 2.97 Å), 3 Ni (1 at 2.74 and 2 at 2.87 Å), 3 Pt (2 at 2.81 and 1 at 3.10 Å), 2 Ti at 3.23 and 3.43 Å and 2 Hf at 3.41 Å [1 more As at 3.53 Å]", "Hf2": "3 Ni (1 at 2.72 and 2 at 2.91 Å), 5 As (2 at 2.77, 2 at 2.87 and 1 at 2.91 Å), 3 Pt (2 at 2.82 and 1 at 2.97 Å) and 2 Hf at 3.41 Å [1 more As at 3.54 Å]", "Ti": "5 As (1 at 2.52 and 4 at 2.64 Å), 3 Pt (2 at 2.92 and 1 at 3.05 Å), 3 Ni (1 at 3.10 and 2 at 3.20 Å) and 2 Hf at 3.23 and 3.43 Å", "Ni1": "4 As (3 at 2.35 and 1 at 2.48 Å), 2 Ni at 2.56 Å, 3 Hf (1 at 2.74 and 2 at 2.91 Å) and 1 Ti at 3.10 Å [NiAs₄ tetrahedron, angles 105 to 115°]", "Ni2": "4 As (3 at 2.38 and 1 at 2.42 Å), 2 Ni at 2.56 Å and 3 Hf (1 at 2.72 and 2 at 2.87 Å) [NiAs₄ tetrahedron, angles 104 to 116°]", "Pt1": "4 As (1 at 2.47, 1 at 2.57 and 2 at 2.62 Å), 3 Hf (2 at 2.82 and 1 at 3.10 Å), 1 Ti at 3.05 Å and 2 Pt at 3.11 Å", "Pt2": "4 As (2 at 2.53, 1 at 2.60 and 1 at 2.74 Å), 3 Hf (2 at 2.81 and 1 at 2.97 Å), 2 Ti at 2.92 Å and 2 Pt at 3.11 Å", "As1": "3 Ni (2 at 2.38 and 1 at 2.48 Å), 1 Pt at 2.47 Å, 1 Ti at 2.52 Å and 2 Hf at 2.87 Å", "As2": "1 Ni at 2.35 Å, 3 Pt (2 at 2.53 and 1 at 2.57 Å) and 3 Hf (2 at 2.77 and 1 at 2.97 Å)", "As3": "1 Ni at 2.38 Å, 3 Pt (2 at 2.62 and 1 at 2.74 Å), 2 Ti at 2.64 Å and 3 Hf (2 at 2.72 and 1 at 2.91 Å)", "As4": "3 Ni (2 at 2.35 and 1 at 2.42 Å), 1 Pt at 2.60 Å, 2 Ti at 2.64 Å and 2 Hf at 2.92 Å"}, "shortest_distances_of_other_pairs_Å": {"Ti–Ti": 3.83, "Ni–Pt": 3.98}, "lowest_mixture_of_other_formulas": [{"formula": "Hf3Ni3As4", "space_group": "I-43d", "share_of_atoms": 0.344, "formation_energy_eV_per_atom": -0.851, "structure_is_from": "Alexandria"}, {"formula": "Ti3Ni4As4", "space_group": "Pm", "share_of_atoms": 0.216, "formation_energy_eV_per_atom": -0.76, "structure_is_from": "OQMD"}, {"formula": "HfPt3", "space_group": "P6_3/mmc", "share_of_atoms": 0.187, "formation_energy_eV_per_atom": -1.15, "structure_is_from": "the Materials Project"}, {"formula": "HfTiAs2", "space_group": "P6_3mc", "share_of_atoms": 0.128, "formation_energy_eV_per_atom": -1.106, "structure_is_from": "OQMD"}, {"formula": "PtAs2", "space_group": "Pa-3", "share_of_atoms": 0.125, "formation_energy_eV_per_atom": -0.592, "structure_is_from": "the Materials Project"}], "energy_above_that_mixture_meV_per_atom": 72}, "notes_on_the_results": {"notes": ["Through its 5 As, Hf1 shares edges with 4 Hf, 2 Ti, 3 Ni and 3 Pt, and corners with 4 Ti, 3 Ni and 5 Pt. Through its 5 As, Hf2 shares edges with 4 Hf, 3 Ni and 3 Pt, and corners with 4 Ti, 3 Ni and 5 Pt. Through its 5 As, Ti shares edges with 2 Hf, 2 Ti, 3 Ni and 3 Pt, and corners with 8 Hf, 5 Ni and 3 Pt. Through its 4 As, Ni1 shares edges with 3 Hf, 1 Ti and 2 Ni, and corners with 3 Hf, 3 Ti, 2 Ni (Ni–As–Ni 109°) and 6 Pt. Through its 4 As, Ni2 shares edges with 3 Hf, 2 Ti and 2 Ni, and corners with 3 Hf, 2 Ti, 2 Ni (Ni–As–Ni 107°) and 6 Pt. Through its 4 As, Pt1 shares edges with 3 Hf, 1 Ti and 2 Pt, and corners with 5 Hf, 3 Ti, 6 Ni and 2 Pt (Pt–As–Pt 94°). Through its 4 As, Pt2 shares edges with 3 Hf, 2 Ti and 2 Pt, and corners with 5 Hf, 6 Ni and 2 Pt (Pt–As–Pt 98°).", "The formation energy is relative to hcp Hf, ω-Ti (lower in r²SCAN than its usual form), ferromagnetic fcc Ni, fcc Pt and black As (not its usual form).", "No lower state came from starting with parallel or opposed spins. The first, coarse run had moments, which died in the relaxation."]}, "run_times": {"relaxation_and_ground_state": ["The learned potential PET-OMat, first guess at the structure, which DFT may not use (11 atoms): 10 s on 4 vCPUs (AMD EPYC).", "Our DFT code, r²SCAN single point, 4 runs (11 atoms): from 26 s (192 k-points, light settings) to 38 s (54 k-points, spin-polarised) on 4 vCPUs (AMD EPYC), summing to 2.0 min.", "Our DFT code, r²SCAN single point, 8 runs: from 16 s (11 atoms, 192 k-points, spin-polarised, light settings) to 51 s (22 atoms, 96 k-points, spin-polarised, light settings) on 16 vCPUs (AMD EPYC), summing to 4.1 min.", "Our DFT code, r²SCAN relaxation, 2 runs (11 atoms, 210 k-points, spin-polarised, 6 steps): 37 to 53 s each on 16 vCPUs (AMD EPYC).", "Our DFT code, r²SCAN single point with band energies, 3 runs (11 atoms, 240 k-points): from 17 s (bands at 41 k-points) to 57 s (bands at 1,108 k-points) on 16 vCPUs (AMD EPYC), summing to 1.7 min.", "Our DFT code, r²SCAN single point with density of states (11 atoms, 96 k-points, 768-point k-mesh for the density of states): 17 s on 16 vCPUs (AMD EPYC).", "Our DFT code, r²SCAN+SOC single point with density of states (11 atoms, 96 k-points, 768-point k-mesh for the density of states): 53 s on 16 vCPUs (AMD EPYC).", "Together these used 2.4 vCPU-hours."]}}